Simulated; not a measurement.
{"formula": "BaSrPd", "space_group": "Imma", "property": "plasma frequency and Fermi velocity", "method": {"name": "r²SCAN", "program": "The DFT code and BoltzTraP2 26.3.1", "known_error": "In our tests on 28 metals, its plasma frequencies missed the measured ones by 13% in the median and were mostly too high, most of all in the magnets Fe and FeSn, at 1.7 and 2.6 times the measured."}, "notes": ["BoltzTraP2 interpolated the bands from 968 irreducible k-points. The sums over the Fermi surface are at 300 K, without spin–orbit coupling. The plasma frequency is Drude's, unscreened. All electrons are taken to have one mean free path λ, which isn't calculated. Correlations that make electrons heavier are left out."], "structure": {"cell": {"a": 6.156, "b": 6.318, "c": 13.186}, "sites": [["Ba", "4e", 0, 0.25, 0.1099], ["Sr", "4e", 0, 0.25, 0.6404], ["Pd", "4e", 0, 0.25, 0.8721]], "relaxed_in": "r²SCAN", "starting_structure": "a calculated one from the Alexandria database"}, "values": {"plasma_frequency_eV": 2.22, "rms_fermi_velocity_1e5_m_per_s": 3.77, "resistivity_times_mean_free_path_1e-16_ohm_m2": 40.4, "lowest_plasma_frequency_eV": 2.07, "highest_plasma_frequency_eV": 2.43, "resistivity_times_mean_free_path_along_best_axis_1e-16_ohm_m2": 33.8, "resistivity_times_mean_free_path_along_worst_axis_1e-16_ohm_m2": 45.8}, "ground_state": {"method": "r²SCAN", "program": "dft", "energy_above_hull_meV_per_atom": 30, "magnetic_order": "none"}, "notes_on_the_results": {"notes": ["The plasma frequency is 2.43 eV along c, 2.15 along a and 2.07 along b, with a root mean square of 2.22. On their own k-mesh, these sums have 0.57 states per eV and atom at the Fermi level.", "The resistivity times λ is 33.8 × 10⁻¹⁶ Ω m² along c, 43.7 along a and 45.8 along b, with a harmonic mean of 40.4."]}, "run_times": {"this_property": ["r²SCAN single point with band energies (6 atoms, 200 k-points, bands at 59 k-points): 19 s on 4 vCPUs (Intel Xeon).", "r²SCAN single point with band energies, 6 runs (6 atoms, 200 k-points): from 6 s (bands at 152 k-points) to 14 s (bands at 968 k-points) on 16 vCPUs, summing to 56 s.", "BoltzTraP2, band interpolation and Boltzmann transport, 4 runs (6 atoms, 4 bands): from 2 s (59 irreducible k-points) to 5 s (968 irreducible k-points) on 4 vCPUs (AMD EPYC), summing to 11 s.", "Together these used 17 vCPU-minutes."]}}